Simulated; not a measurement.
{"formula": "C10H10Cl6N2Pt", "space_group": "Ibam", "property": "orbital make-up of the electronic states", "method": {"name": "r²SCAN+rVV10, with Löwdin's projections of the states", "program": "our DFT code", "known_error": "In our tests on 61 crystals, our DFT code and VASP agreed within 0.05 eV on a centre and 1 point on a share nine times in ten, but another choice of orbitals often changes a share by 10 to 60% of itself, and typically moves a centre by 0.1 eV, or by 0.3 for an early metal's d and 0.7 for a metal's p."}, "notes": ["Our DFT code projects the states on free atoms' orbitals, made orthogonal by Löwdin's method, and our own script averages over energy, so counts and shares are approximate.", "A shell's centre is the mean energy of the middle 80% of its filled states, over all its element's atoms, and its marks are the means around their 10% and 90% points. Its count includes its share of the bonds, so a formally empty shell has one too.", "Energies are from the valence-band top, and states are counted down to −12 eV. A shell may have gaps between its marks, so its centre is a mean and needn't be a level. Weight in a distant band can pull a mark far out, and the centre too.", "The shares of the highest filled and the lowest empty state are means over any states that are degenerate with them. Those within 0.3 eV can differ, since a flatter band nearby can outweigh that state.", "The rest of the states lies in shells that aren't named, such as most elements' outer s, or in no orbital, as between the atoms. Most metals' empty p shells aren't projected on, so their neighbours' counts and shares take in part of that weight.", "These states are calculated without spin–orbit coupling, which would split Pt 5d."], "caution": "Some of these results are doubtful; see the notes after them.", "values": {"filled_shells": {"N 2p": {"electrons_per_atom": 3.3, "centre_eV": -7.06, "lower_mark_eV": -10.9, "upper_mark_eV": -3.0}, "H 1s": {"electrons_per_atom": 0.6, "centre_eV": -6.45, "lower_mark_eV": -10.1, "upper_mark_eV": -3.9}, "Pt 5d": {"electrons_per_atom": 8.0, "centre_eV": -3.28, "lower_mark_eV": -4.9, "upper_mark_eV": -0.3}, "C 2p": {"electrons_per_atom": 2.7, "centre_eV": -5.25, "lower_mark_eV": -9.5, "upper_mark_eV": -1.8}, "Cl 3p": {"electrons_per_atom": 5.4, "centre_eV": -1.72, "lower_mark_eV": -4.5, "upper_mark_eV": -0.3}}, "shares_within_0.3_eV_of_the_valence_band_top_percent": {"Cl 3p": 69, "Pt 5d": 27, "C 2p": 3, "the rest": 1}, "shares_within_0.3_eV_of_the_conduction_band_bottom_percent": {"Cl 3p": 40, "Pt 5d": 34, "C 2p": 13, "N 2p": 4, "H 1s": 1, "the rest": 7}, "shares_of_the_highest_filled_state_percent": {"Cl 3p": 74, "Pt 5d": 25, "the rest": 1}, "shares_of_the_lowest_empty_state_percent": {"Cl 3p": 46, "Pt 5d": 44, "H 1s": 1, "C 2p": 1, "the rest": 8}}, "structure": {"cell": {"a": 7.254, "b": 12.771, "c": 15.419}, "sites": [["N", "8g", 0, 0.2295, 0.25], ["H", "8g", 0, 0.1493, 0.25], ["H", "16k", 0.0967, 0.2309, 0.1234], ["H", "16k", 0.1012, 0.427, 0.118], ["Pt", "4c", 0, 0, 0], ["C", "8g", 0, 0.4424, 0.25], ["C", "16k", 0.0554, 0.2793, 0.1777], ["C", "16k", 0.0552, 0.3872, 0.1761], ["Cl", "8h", 0, 0, 0.151], ["Cl", "8j", 0.1522, 0.8389, 0], ["Cl", "8j", 0.2185, 0.5871, 0]], "relaxed_in": "r²SCAN+rVV10", "starting_structure": "a measured one from the Crystallography Open Database"}, "ground_state": {"method": "r²SCAN+rVV10", "program": "our DFT code", "energy_above_hull_meV_per_atom": 173, "magnetic_order": "none"}, "notes_on_the_results": {"notes": ["What a shell has below the lowest energy that is counted, as in the 2s bands of N, O and F, is left out, so its count can be short. That limit may run through a band here, so the marks and centres of N 2p and H 1s may depend on it.", "The remaining notes are on the crystal's structure and ground state.", "In our tests on crystals of molecules, so narrow a gap in r²SCAN+rVV10 was typically 25 to 40% narrower than HSE06's."]}, "run_times": {"this_property": ["Our DFT code, r²SCAN+rVV10 single point with density of states (58 atoms, 4×4×4 k-mesh, 9×9×9 k-mesh for the density of states): 5.1 min on 16 vCPUs (Intel Xeon)."]}}